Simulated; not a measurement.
{"formula": "CuMnCr4S8", "space_group": "F-43m", "property": "plasma frequency and Fermi velocity", "method": {"name": "r²SCAN", "program": "The DFT code and BoltzTraP2 26.3.1", "known_error": "In our tests on 28 metals, its plasma frequencies missed the measured ones by 13% in the median and were mostly too high, most of all in the magnets Fe and FeSn, at 1.7 and 2.6 times the measured."}, "notes": ["BoltzTraP2 interpolated the bands from 45 irreducible k-points. The sums over the Fermi surface are at 300 K, without spin–orbit coupling. The plasma frequency is Drude's, unscreened. All electrons are taken to have one mean free path λ, which isn't calculated. Correlations that make electrons heavier are left out.", "These are the figures of the magnetic order that is given, and can change much with that order.", "The remaining notes are on the crystal's structure and ground state.", "Without a U, r²SCAN can turn an insulating sulfide or selenide with moments into a metal, as r²SCAN did GaV₄S₈ in our tests, though most such metals had no gap in HSE06 either.", "r²SCAN can give a metal moments that are too large, or that the real one lacks, and can choose the wrong order."], "caution": "The crystal's structure or ground state is in some doubt; see the notes after the results.", "values": {"plasma_frequency_eV": 1.53, "rms_fermi_velocity_1e5_m_per_s": 2.07, "resistivity_times_mean_free_path_1e-16_ohm_m2": 46.6, "spin_polarisation_of_current_percent": 100}, "structure": {"cell": {"a": 9.978}, "sites": [["Cu", "4a", 0, 0, 0], ["Mn", "4c", 0.25, 0.25, 0.25], ["Cr", "16e", 0.6271, 0.6271, 0.6271], ["S", "16e", 0.3854, 0.3854, 0.3854], ["S", "16e", 0.8673, 0.8673, 0.8673]], "relaxed_in": "r²SCAN", "starting_structure": "a calculated one, made by putting other elements into a structure from the Materials Project or the Crystallography Open Database and relaxing it with the learned potential PET-OMat"}, "ground_state": {"method": "r²SCAN", "program": "dft", "energy_above_hull_meV_per_atom": 5, "magnetic_order": "ferromagnetic"}, "notes_on_the_results": {"notes": ["The mean plasma frequency is 1.53 eV for the majority spin and 0.00 eV for the minority spin, which add in squares. In these sums the two spins have 0.37 and 0.00 states per eV and atom. With one relaxation time, the current's spin polarisation is 100%, in favour of the majority spin.", "The remaining notes are on the crystal's structure and ground state.", "The Mn ions lie on a symmetry axis and, by a rough count from the net moment, may have their d level partly filled, and no run started from a Jahn–Teller distortion that alternates from ion to ion. So r²SCAN could have missed a gap that needs such a distortion, or an order of the orbitals or charges.", "The ground state's Fermi level lies about 0.3 eV below a gap of about 0.9 eV, with 1 hole between them for every 14 atoms."]}, "run_times": {"this_property": ["r²SCAN single point with band energies, 3 runs (14 atoms, 8×8×8 k-mesh, spin-polarised): from 23 s (bands at 20 k-points) to 63 s (bands at 320 k-points) on 16 vCPUs (AMD EPYC), summing to 1.8 min.", "BoltzTraP2, band interpolation and Boltzmann transport, 2 runs (14 atoms): 4 s (8 bands, 20 irreducible k-points) and 5 s (9 bands, 45 irreducible k-points) on 4 vCPUs (AMD EPYC).", "Together these used 30 vCPU-minutes."]}}